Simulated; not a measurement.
{"formula": "Pd6Zn", "space_group": "R-3m", "property": "optical response and colour of a metal", "method": {"name": "r²SCAN", "program": "dft", "known_error": "In our tests on 21 metals, its reflectance near 633 nm missed the measured one by 4 percentage points in the median, but by 19 to 28 in copper, TiN and AuAl₂, and in an earlier test by 38 in VN."}, "notes": ["The spectrum is that of independent particles, without local fields or spin–orbit coupling. The free electrons' damping isn't calculated, but taken as 0.1 eV. The transitions between bands are smeared by 0.1 eV, and their lifetimes, which would smooth peaks and dips, are left out.", "A reflectance is a flat surface's at normal incidence, and the colour is that of its mirror reflection in daylight. They and ε are means over polarisations. The film is free-standing and has that mean ε, and the sunlight is AM1.5G. The sphere is far smaller than the wavelength, and a value for a range is a mean over photon energy.", "The lowest plasmon is taken as the first energy at which ε₁ rises through zero with an ε₂ under 2, or under 5 if that zero is sharp."], "structure": {"cell": {"a": 4.374, "c": 18.78}, "sites": [["Pd", "6c", 0, 0, 0.1402], ["Pd", "6c", 0, 0, 0.2879], ["Pd", "6c", 0, 0, 0.4295], ["Zn", "3a", 0, 0, 0]], "relaxed_in": "r²SCAN", "starting_structure": "a calculated one from the Alexandria database"}, "values": {"unscreened_plasma_energy_of_free_electrons_eV": 4.51, "least_unscreened_plasma_energy_over_polarisations_eV": 4.35, "polarisation_of_plasmon_and_onset": "none, as they are those of the mean ε", "lowest_plasmon_eV": null, "interband_onset_eV": null, "reflectance_percent": {"450 nm": 58, "550 nm": 63, "633 nm": 65, "650 nm": 65}, "permittivity_at_633_nm": {"ε1": -10, "ε2": 18}, "interband_ε2": {"0.5 eV": 131, "0.75 eV": 50, "1 eV": 38, "1.25 eV": 31, "1.5 eV": 23, "2 eV": 17, "3 eV": 10, "5 eV": 5.2}, "plasmonic_quality_−ε1/ε2_at_633_nm": 0.57, "colour_CIELAB": {"L*": 83, "a*": 0, "b*": 4, "C*": 4}, "sunlight_absorbed_by_an_opaque_piece_percent": 30, "daylight_through_a_10_nm_film_percent": 26, "width_of_hyperbolic_range_eV": 0.0, "absorption_of_a_small_sphere_in_water_um2_per_um3": {"400 to 700 nm": 19, "700 to 1350 nm": 4.1}, "mean_interband_ε2_from_800_to_2500_nm": 45}, "ground_state": {"method": "r²SCAN", "program": "dft", "energy_above_hull_meV_per_atom": 70, "magnetic_order": "none"}, "notes_on_the_results": {"notes": ["The free electrons' plasma energy is 4.51 eV (4.3 across c and 4.8 along c). The mean ε₁ first rises through zero at 6.84 eV, but with an ε₂ of 2.9 that is too damped to count as a plasmon. With such a loss a zero counts only if its width is under a fifth of its energy, and this one's width is more than that energy. The mean ε has no plasmon up to 24 eV.", "The mean ε₂ of the transitions between bands is already over 1 at 0.3 eV, the lowest energy that is looked at, so no onset is given.", "At 633 nm, depending on the polarisation, it reflects 66% across c and 63% along c, a contrast of 3 points.", "The absorption of a small sphere of it in water has no strong, clear peak between 0.5 and 5 eV, but rises to 95 μm² per μm³ by 5 eV. The sphere's plasmon needs ε₁ near −3.5 and a small ε₂.", "From 6.67 eV to 7.02 eV, ε₁ is negative for one polarisation and positive for another, and that is the widest of several such stretches. But to count as hyperbolic it has to be larger in size than ε₂ in both, and no such range is 0.05 eV wide. Within that stretch it comes nearest at 6.75 eV, where ε is −0.22 + 2.9i across c and 0.24 + 2.8i along c."]}, "run_times": {"this_property": ["r²SCAN single point with independent-particle optics (7 atoms, 675 k-points, 124 bands, k·p interpolation between the k-points): 2.6 min on 4 vCPUs (Intel Xeon)."]}}